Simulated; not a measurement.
{"step": "SiI3* → SiI2* + I*", "face": "TaSi₂(10-12)", "about": "Part of a network of reactions for the thermal atomic layer deposition of TaSi2 on itself. The slab was cut from the crystal at rev-vdW-DF2's lattice (a = 4.800, c = 6.586 Å), and is 7.6 Å thick, with its lowest 52% of atoms held and Si outermost. In rev-vdW-DF2 it had the lowest surface energy of 24 endings of 6 low-index faces that aren't polar, each in its smallest cell, at chemical potentials midway between those of the film's equilibria with its two neighbouring solids. In rev-vdW-DF2's tests of this slab with Cl, CO and an adatom, a finer k-mesh than the energies' moved an energy of adsorption by up to 0.009 eV (0.6%), a wider cell (where the site was the same) by 0.01 eV (0.7%), and more held layers by 0.06 eV (3.8%), where the percentages are of those energies' mean size.", "method": "Plane-wave PAW DFT in our DFT code. rev-vdW-DF2 made the structures and vibrations, from starts that learned potentials proposed, and r²SCAN+rVV10, optB88-vdW and RPBE are single points on those structures. optB88-vdW is close kin to rev-vdW-DF2, so their agreement shows little, and RPBE has no dispersion, so it binds large fragments too weakly. A star marks what is adsorbed. Each fragment is alone in its cell on a clean face, where a film that grows is crowded and rough. Energies are electronic, with no zero-point energy unless they say so. The slab is Ta27Si60, with its lowest 45 atoms held, in a cell of 1.53 nm² by 25 Å, with a dipole correction. Its k-mesh is 2×2 shifted for structures and 3×3 shifted for energies, which are extrapolated from a Gaussian smearing of 0.2 eV. Each energy had a search for lower electronic states. rev-vdW-DF2's also tested for a magnet, and the other methods have spin only where it found one. Wavenumbers are with the slab held still, so by the reduced mass the stretch of a bond to one of its atoms is too low, by up to about half where that atom is much the lighter. Reactants and products are each at their lowest found, and apart, from runs that aren't among those timed here. Atoms count as bonded within 1.22 times the sum of their covalent radii plus 0.1 Å, and hollows of different stacking aren't told apart.", "search": "The learned potential PET-MAD began 18 scans and 40 guesses with the bonds half made, and refined the lowest, which it also tried at 24 other places. Another learned potential climbed from 32 copies of the lowest tops. DFT tried 3 of the lowest paths, and a lower one may exist. Moves between sites and conformers are taken to be faster than the step. One calculator jumped between all these structures, which is the likely cause of any warning on its trajectory's energy.", "known_errors": ["Against 15 barriers of small molecules on Ru, Rh, Ir and NiAl, derived from measurements (three are those of functionals that match molecular beams, one of them RPBE), the mean absolute error was 0.41 eV (46% of the mean size) in rev-vdW-DF2, 0.50 (55%) in r²SCAN+rVV10, 0.35 (39%) in optB88-vdW and 0.16 (18%) in RPBE. On average rev-vdW-DF2 put the 7 from the gas 0.56 eV (77%) too low, the 5 splittings on the surface 0.29 eV (31%) too low and the 3 recombinations 0.28 eV (22%) too high. In rev-vdW-DF2, 29 differences between them of over 0.2 eV (0.87 on average) were 58% off, and 86% had the right sign. So rev-vdW-DF2 missed our pass mark (0.2 eV and 25%, with differences under 50% off and 85% right in sign). RPBE met it. Trends between faces are barely tested. No measured case had a halogen, a precursor or a large ligand, or was on Mo or a silicide.", "A random 162 steps were searched again on PET-MAD alone, about three times as hard and from another seed. In rev-vdW-DF2 its top was over 0.1 eV lower (about 14% of a typical barrier) in 24, and that much higher in 11. Only 10 of the lower ones were converged saddles that lead to the products, and those were at most 0.5 eV lower.", "As a test of the program alone, VASP made r²SCAN+rVV10 single points on the same structures for 1099 steps of smaller fragments without spin. Its barriers differed from our DFT code's by a mean 0.004 eV (0.6% of their mean size), and by at most 0.03."], "outcome": "The top is a saddle that was converged on DFT's forces, with a negative curvature along its mode. DFT relaxations from its two sides gave the structures before and after it. Those could stop at 0.05 eV/Å, so either may be a shelf and no true minimum.", "top_above_the_reactants_eV": {"rev-vdW-DF2": 0.07, "r²SCAN+rVV10": 0.07, "optB88-vdW": 0.07, "RPBE": 0.1, "range": "0.03 eV, of values near zero (0.00 eV without RPBE)"}, "reaction_energy_eV": {"rev-vdW-DF2": -0.46, "r²SCAN+rVV10": -0.56, "optB88-vdW": -0.41, "RPBE": -0.24, "range": "0.32 eV, 77% of their mean size (0.15 eV without RPBE)", "signs": "agree"}, "rates": {"about": "By transition-state theory, at kT/h over the highest in free energy of the top and the two sides, with no tunnelling, diffusion or count of equivalent paths. Where two fragments meet, a constant is per site, and is to be multiplied by both coverages. The adsorbate's atoms vibrate harmonically on a rigid slab, with imaginary modes and those under 50 cm⁻¹ raised to that, which understates the entropy of what is loosely bound.", "°C": [200, 300, 400], "forward": {"rev-vdW-DF2_zero_point_change_to_the_top_eV": -0.01, "rev-vdW-DF2_prefactor_over_the_top_at_300_°C_per_s": "3.0e+12", "log10_rate_constant_per_s": {"rev-vdW-DF2": [11.8, 11.9, 12.0], "r²SCAN+rVV10": [11.8, 12.0, 12.1], "optB88-vdW": [11.8, 11.9, 12.0], "RPBE": [11.5, 11.7, 11.8], "range": [0.3, 0.3, 0.3], "range_without_RPBE": [0.0, 0.1, 0.1]}}, "backward": {"rev-vdW-DF2_zero_point_change_to_the_top_eV": -0.01, "rev-vdW-DF2_prefactor_over_the_top_at_300_°C_per_s": "5.6e+12", "log10_rate_constant_per_s": {"rev-vdW-DF2": [7.1, 8.1, 8.8], "r²SCAN+rVV10": [6.1, 7.3, 8.1], "optB88-vdW": [7.7, 8.6, 9.3], "RPBE": [9.1, 9.8, 10.2], "range": [3.0, 2.5, 2.1], "range_without_RPBE": [1.6, 1.3, 1.2]}}}, "in_rev-vdW-DF2": {"apart": {"SiI3*": "Si to 1 Ta; I to 1 Si and 1 Ta", "I*": "I to 1 Si and 2 Ta", "SiI2*": "I to 1 Ta; Si to 1 Si and 1 Ta"}, "along_the_path": {"before": {"eV_against_the_top_on_the_structures_mesh": -0.07, "parting_Si2–I4_Å": 2.73, "bonded": "Si to 1 Ta; I to 1 Si and 1 Ta"}, "top": {"eV_against_the_top_on_the_structures_mesh": 0.0, "parting_Si2–I4_Å": 3.24, "bonded": "Si to 1 Ta; I to 1 Si and 1 Ta"}, "after": {"eV_against_the_top_on_the_structures_mesh": -0.16, "parting_Si2–I4_Å": 4.23, "bonded": "Si to 1 Si and 1 Ta; I to 1 Si and 1 Ta"}}, "at_the_top": {"bonds_to_the_slab_Å": {"Si2–Ta(s)": [2.52], "I4–Si(s)": [2.84], "I4–Ta(s)": [3.04]}, "own_bonds_Å": {"I1–Si2": 2.5, "Si2–I3": 2.51}, "bader_charge_e": -0.52, "bader_charges_e": {"I1": -0.42, "Si2": 0.7, "I3": -0.42, "I4": -0.37}, "work_function_eV": {"clean": 4.94, "with_it": 4.97}, "d_band_centre_of_the_bonded_atoms_when_clean_eV": 0.62, "largest_move_of_a_slab_atom_Å": 0.18, "wavenumbers_cm-1": "51i 17 21 30 50 58 67 81 101 117 323 381", "structure_Å": "I1 0.00 0.00 3.23; Si2 -1.74 -0.99 1.73; I3 -2.80 -2.75 3.17; I4 -3.92 1.41 1.78; Ta(s) -1.79 -0.92 -0.79; Ta(s) -3.19 1.99 -1.12; Si(s) -5.68 0.88 -0.39"}}, "notes_on_the_results": {"doubts": ["I* moves an atom of the slab by 1.39 Å, so it doesn't simply lie on the face as that was cut."]}, "run_times": ["a search for a fragment's poses with the learned potential PET-MAD (91 atoms): 473 s on 16 vCPUs (AMD EPYC).", "a search for a step's saddles with the learned potential PET-MAD (91 atoms): 989 s on 16 vCPUs (AMD EPYC).", "rev-vdW-DF2 search for a saddle and its ends in our DFT code, with the learned potential PET-MAD choosing the steps (91 atoms): 1,024 s on 16 vCPUs (AMD EPYC).", "rev-vdW-DF2 relaxation of a slab in our DFT code (87 atoms): 36 s on 16 vCPUs (AMD EPYC).", "rev-vdW-DF2 single point on a slab in our DFT code, with a search for lower electronic states, 3 runs (87 to 91 atoms): 24 to 434 s each on 16 vCPUs (AMD EPYC).", "r²SCAN+rVV10 single point on a slab in our DFT code, with a search for lower electronic states, 2 runs (87 to 91 atoms): 135 to 301 s each on 16 vCPUs (AMD EPYC).", "optB88-vdW single point on a slab in our DFT code, with a search for lower electronic states, 2 runs (87 to 91 atoms): 43 to 101 s each on 16 vCPUs (AMD EPYC).", "RPBE single point on a slab in our DFT code, with a search for lower electronic states, 2 runs (87 to 91 atoms): 48 to 76 s each on 16 vCPUs (AMD EPYC).", "searches for saddles and their ends with a learned potential, and not DFT (91 atoms): 19 s on one shared H100.", "rev-vdW-DF2 force constants of an adsorbate by finite differences in our DFT code (91 atoms): 524 s on 16 vCPUs (AMD EPYC)."]}